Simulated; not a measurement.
{"material": "GaN with Mg on 8.33% of the cation sites and Si on 8.33% of the cation sites, as a (0001) film at -2% biaxial strain", "series": ["GaN with 4 Mg on cation sites and 4 X on cation sites, in a cell of 48 formula units, as a film at -2% strain: the element X changes", "GaN with 4 Mg on cation sites and 4 Si on cation sites, in a cell of 48 formula units, as a film: the strain changes", "GaN with 4 X on cation sites and 4 Si on cation sites, in a cell of 48 formula units, as a film at -2% strain: the element X changes", "GaN with n Mg on cation sites and n Si on cation sites, in a cell of 48 formula units, as a film at -2% strain: the number n changes"], "method": "Plane-wave PAW DFT in our DFT code, with static nuclei, in a neutral periodic cell of 48 formula units, Ga40Mg4Si4N48. Structures were searched with the learned potential PET-MAD, which also proposed the steps, and relaxed on r²SCAN+rVV10's forces at the k-point (¼, ¼, ¼). Values in r²SCAN, PBEsol and LDA are each relaxed again in that functional, on its own lattice, and HSE06's are single points on the r²SCAN+rVV10 structures. Energies, gaps and charges are taken on four k-points that include Γ, after a search for lower electronic states, which also tries spin in the main method, and in the others if the gap is narrow. A gap is between the last filled and the first empty level there, a defect's included. The smooth cutoff is centred at 570 eV, or 510 eV in HSE06. The film is a bulk cell with no surfaces, whose plane is held at this strain from the same composition's stress-free wurtzite phase (positive is tensile). Its height is free. The cations are in one fixed quasi-random arrangement. Coordinations are Hoppe's effective ones, with their weighted bond lengths. The layered structure is the wurtzite's own cell, relaxed with each column's mean buckling held at zero, so it needn't be a minimum. Two cells' levels are lined up by the mean electrostatic potential at their N atoms. There is no vibrational, surface or interface energy.", "known_errors": ["The checks against measurements give mean differences, for r²SCAN+rVV10 unless another method is named. Our marks were set beforehand. A value's is in brackets, and changes between compositions or stresses have to be within 50% of their size, with 80% going the right way.", "The lattice constant a, against AlScN and GaScN films: 0.8% off on 13 values (mark 1%); the changes are 31% off; 9 of 9 go the right way. This met our marks.", "The ratio c/a, against AlScN, AlBN, GaScN and ZnMgO films: 0.9% off on 20 values (mark 1.5%); the changes are 33% off; 12 of 12 go the right way. This met our marks.", "The HSE06 gap, against AlScN, AlBN, AlYN and ZnMgO films: 12% off on 13 values (mark 10%); the changes are 39% off; 7 of 8 go the right way. This missed our marks.", "The dopant's share past which rock salt is lower than wurtzite, against where it first appears in films: 33% off on 4 values (mark 25%). This missed our marks. It's 49% against 35 to 40% in AlScN, 37% against 58% in ZnMgO, and 19% against 30% in AlCrN.", "Other dopants weren't checked, nor the effects of vacancies or strain.", "VASP's r²SCAN+rVV10 differs by 1% on 7 energies (of 339 meV per formula unit on average).", "In undoped crystals, on 33 energies (of 350 meV per formula unit on average), the differences from the RPA are 3% for r²SCAN+rVV10, 5% for r²SCAN, 9% for PBEsol, 6% for LDA and 4% for HSE06.", "A doped cell's stress-free phases are searched twice, the second time harder. So a lower form may remain.", "Another quasi-random arrangement of the dopants changed 36 energies between phases by 5% on average, and 27 meV per formula unit at most."], "energy_over_the_wurtzite_phase_meV_per_formula_unit": {"layered hexagonal (held flat)": {"r²SCAN+rVV10": 650.0, "r²SCAN": 633.5, "PBEsol": 617.4, "LDA": 648.0, "HSE06": 646.3, "methods_agree_on_the_sign": "yes"}}, "lowest_of_these": {"r²SCAN+rVV10": "wurtzite", "r²SCAN": "wurtzite", "PBEsol": "wurtzite", "LDA": "wurtzite", "HSE06": "wurtzite"}, "changes": {"from": "GaN with Mg on 8.33% of the cation sites and Si on 8.33% of the cation sites, as a (0001) film at 0% biaxial strain", "the layered hexagonal (held flat) phase's energy over the wurtzite phase's, in meV per formula unit": {"r²SCAN+rVV10": 106.4, "r²SCAN": 95.0, "PBEsol": 101.8, "LDA": 110.3, "HSE06": 99.1, "methods_agree_on_the_sign": "yes"}, "the wurtzite phase's gap, in eV": {"r²SCAN+rVV10": 0.06, "r²SCAN": 0.06, "PBEsol": 0.05, "LDA": 0.04, "HSE06": 0.07, "methods_agree_on_the_sign": "yes"}, "the wurtzite phase's last filled and first empty levels, in eV": {"HSE06": [0.08, 0.15]}}, "phases": {"wurtzite": {"search": "PET-MAD relaxed 17 starts, of which 17 kept this phase, and r²SCAN+rVV10 refined 1.", "r²SCAN+rVV10": {"a_A": 3.106, "c_A": 5.212, "c_over_a": 1.678, "mean_u": 0.3719, "least_and_most_buckling_of_a_column_A": [0.6, 0.76], "volume_per_cation_site_A3": 21.78, "by_element": {"Ga": {"coordination": 3.9, "bond_A": 1.921, "bader_charge_e": 1.67}, "Mg": {"coordination": 4.0, "bond_A": 2.004, "bader_charge_e": 1.69}, "Si": {"coordination": 4.0, "bond_A": 1.769, "bader_charge_e": 3.15}, "N": {"coordination": 3.8, "bond_A": 1.906, "bader_charge_e": -1.8}}, "mean_stress_in_the_plane_GPa": -9.4}, "r²SCAN": {"a_A": 3.113, "c_A": 5.221}, "PBEsol": {"a_A": 3.112, "c_A": 5.225}, "LDA": {"a_A": 3.084, "c_A": 5.181}, "gap_eV": {"r²SCAN+rVV10": 2.31, "r²SCAN": 2.31, "PBEsol": 1.81, "LDA": 2.03, "HSE06": 3.22}}, "layered hexagonal (held flat)": {"r²SCAN+rVV10": {"a_A": 3.106, "c_A": 5.249, "c_over_a": 1.69, "mean_u": 0.5, "least_and_most_buckling_of_a_column_A": [0.0, 0.0], "volume_per_cation_site_A3": 21.93, "by_element": {"Ga": {"coordination": 3.1, "bond_A": 1.827, "bader_charge_e": 1.68}, "Mg": {"coordination": 3.4, "bond_A": 1.929, "bader_charge_e": 1.7}, "Si": {"coordination": 3.4, "bond_A": 1.701, "bader_charge_e": 3.15}, "N": {"coordination": 3.1, "bond_A": 1.817, "bader_charge_e": -1.81}}, "mean_stress_in_the_plane_GPa": -28.0}, "r²SCAN": {"a_A": 3.113, "c_A": 5.413}, "PBEsol": {"a_A": 3.112, "c_A": 5.318}, "LDA": {"a_A": 3.084, "c_A": 5.226}, "gap_eV": {"r²SCAN+rVV10": 2.32, "r²SCAN": 2.21, "PBEsol": 1.76, "LDA": 2.0, "HSE06": 3.15}, "last_filled_and_first_empty_levels'_shifts_from_the_wurtzite_phase_eV": {"HSE06": [-0.06, -0.12]}}}, "r²SCAN+rVV10_structure_of_the_wurtzite_phase": {"cell_A": [[9.318, 0.0, 0.0], [0.0, 10.76, 0.0], [0.0, 0.0, 10.425]], "fractional_positions": {"Ga": "0.9983 0.9991 0.9990; 0.1678 0.2497 0.9974; 0.0002 0.1676 0.2502; 0.1656 0.4152 0.2522; 0.0028 0.9996 0.5017; 0.1701 0.2491 0.5020; 0.9993 0.1676 0.7505; 0.1703 0.4181 0.7438; 0.0008 0.4987 0.9976; 0.1704 0.7495 0.9992; 0.9985 0.6652 0.2530; 0.1681 0.9168 0.2525; 0.0003 0.5005 0.5018; 0.1637 0.7510 0.5022; 0.0008 0.6678 0.7504; 0.1667 0.9163 0.7516; 0.3355 0.9982 0.9972; 0.5012 0.2518 0.9982; 0.3340 0.1659 0.2502; 0.4985 0.4173 0.2522; 0.4957 0.2494 0.5038; 0.3355 0.1641 0.7506; 0.3333 0.5016 0.0002; 0.4985 0.7476 0.9962; 0.5028 0.9181 0.2528; 0.5024 0.7502 0.4984; 0.4992 0.9146 0.7505; 0.8313 0.2519 0.9980; 0.6643 0.1676 0.2523; 0.6637 0.0000 0.5025; 0.8331 0.2484 0.4999; 0.6650 0.1682 0.7501; 0.8320 0.4175 0.7485; 0.6668 0.5000 0.9972; 0.8320 0.7512 0.9978; 0.8300 0.9190 0.2545; 0.6665 0.5008 0.4988; 0.8339 0.7520 0.5013; 0.6668 0.6668 0.7469; 0.8342 0.9170 0.7506", "Mg": "0.3333 0.0000 0.5024; 0.4977 0.4191 0.7469; 0.3337 0.6663 0.7462; 0.6669 0.0010 0.9978", "Si": "0.3347 0.6616 0.2522; 0.3312 0.4991 0.4970; 0.8345 0.4179 0.2510; 0.6683 0.6641 0.2528", "N": "0.9984 0.9987 0.1866; 0.1665 0.2520 0.1845; 0.0012 0.1690 0.4350; 0.1759 0.4235 0.4376; 0.0001 0.0024 0.6867; 0.1666 0.2498 0.6869; 0.9988 0.1680 0.9380; 0.1682 0.4175 0.9340; 0.9881 0.4938 0.1915; 0.1809 0.7397 0.1944; 0.9980 0.6646 0.4353; 0.1613 0.9116 0.4326; 0.9997 0.4995 0.6853; 0.1599 0.7529 0.6832; 0.0009 0.6657 0.9413; 0.1654 0.9158 0.9403; 0.3349 0.9972 0.1851; 0.5001 0.2543 0.1867; 0.3327 0.1735 0.4312; 0.4881 0.4254 0.4383; 0.3323 0.9983 0.6947; 0.4991 0.2454 0.6842; 0.3341 0.1670 0.9382; 0.4990 0.4202 0.9454; 0.3312 0.5101 0.1929; 0.5015 0.7300 0.1989; 0.3330 0.6530 0.4245; 0.5048 0.9112 0.4329; 0.3265 0.4993 0.6589; 0.5074 0.7508 0.6783; 0.3328 0.6647 0.9414; 0.4958 0.9101 0.9363; 0.6674 0.0019 0.1916; 0.8312 0.2663 0.1912; 0.6649 0.1698 0.4368; 0.8340 0.4166 0.4204; 0.6678 0.0005 0.6876; 0.8340 0.2520 0.6836; 0.6673 0.1749 0.9340; 0.8340 0.4190 0.9358; 0.6801 0.5058 0.1986; 0.8189 0.7433 0.1918; 0.6693 0.6649 0.4203; 0.8334 0.9179 0.4388; 0.6742 0.5033 0.6784; 0.8341 0.7498 0.6851; 0.6672 0.6655 0.9363; 0.8396 0.9125 0.9339"}}, "run_times": ["one phase's search with PET-MAD, and its r²SCAN+rVV10 relaxations in our DFT code, 2 runs (96 atoms): 76 to 156 s each on 8 vCPUs (AMD EPYC).", "one phase's r²SCAN+rVV10 relaxations in our DFT code as a clamped film, with starts and steps from PET-MAD (96 atoms): 223 s on 8 vCPUs (Intel Xeon).", "one route's r²SCAN+rVV10 relaxations and elastic bands in our DFT code, with starts and steps from PET-MAD (96 atoms): 1,428 s on 8 vCPUs (AMD EPYC 9755).", "r²SCAN+rVV10 single points in our DFT code, with a search for lower electronic states and Bader charges (96 atoms): 425 s on 8 vCPUs (AMD EPYC 9755).", "the phases, bands and saddle relaxed again in r²SCAN, in our DFT code, with steps from PET-MAD (96 atoms): 904 s on 8 vCPUs (AMD EPYC 9755).", "r²SCAN single points in our DFT code, with a search for lower electronic states (96 atoms): 116 s on 8 vCPUs (AMD EPYC 9755).", "the phases, bands and saddle relaxed again in PBEsol, in our DFT code, with steps from PET-MAD (96 atoms): 617 s on 8 vCPUs (AMD EPYC 9755).", "PBEsol single points in our DFT code, with a search for lower electronic states (96 atoms): 89 s on 8 vCPUs (AMD EPYC 9755).", "the phases, bands and saddle relaxed again in LDA, in our DFT code, with steps from PET-MAD (96 atoms): 832 s on 8 vCPUs (AMD EPYC 9755).", "LDA single points in our DFT code, with a search for lower electronic states (96 atoms): 92 s on 8 vCPUs (AMD EPYC 9755).", "HSE06 single points in our DFT code, with a search for lower electronic states (96 atoms): 30 s on one H100."]}